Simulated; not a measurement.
{"formula": "YNiRu2Ga4", "space_group": "R-3m", "property": "relaxed structure and formation energy", "method": {"name": "r²SCAN", "program": "dft", "known_error": "On alloys and other crystals with few anions or none in our tests, it missed measured formation enthalpies by 0.05 eV per atom and volumes by 1.5% on average. Its competing phases and elements may have used any of our builds. Put on one zero, their energies agreed within 0.13 meV per atom in nine of ten, but about one magnetic run in fifty ended in another state."}, "notes": ["A learned potential took the relaxation's first steps, and DFT finished it. No distortion of lower symmetry was looked for, except any that an order of spins or orbitals brings, so the crystal may be unstable against one.", "The hull is built from a list of measured and predicted phases of these elements, in the same method. Most of those were relaxed by a learned potential and then loosely by DFT, which in a few left the potential's cell as it was.", "In our tests the cohesive energies of 22 transition metals missed by 0.4 eV per atom on average, and a compound carries its elements' errors in proportion.", "The states at the Fermi level are averaged over about 0.1 eV.", "A label such as Ga1 counts that element's sites, in the structure's order.", "Our list of phases has no other structure of this formula, so none was compared."], "structure": {"cell": {"a": 4.174, "c": 25.211}, "sites": [["Y", "3a", 0, 0, 0], ["Ni", "3b", 0, 0, 0.5], ["Ru", "6c", 0, 0, 0.2328], ["Ga", "6c", 0, 0, 0.1318], ["Ga", "6c", 0, 0, 0.402]], "relaxed_in": "r²SCAN", "before_relaxation": {"source": "a calculated one from the Alexandria database", "space_group": "R-3m", "cell": {"a": 4.218, "c": 25.322}, "sites": [["Y", "3a", 0, 0, 0], ["Ni", "3b", 0, 0, 0.5], ["Ru", "6c", 0, 0, 0.233], ["Ga", "6c", 0, 0, 0.1314], ["Ga", "6c", 0, 0, 0.4002]]}}, "values": {"formation_energy_eV_per_atom": -0.46, "energy_above_hull_meV_per_atom": 92, "cohesive_energy_eV_per_atom": 4.55, "band_gap_eV": 0.0, "states_at_fermi_level_per_eV_per_atom": 0.54, "unenhanced_sommerfeld_coefficient_mJ_per_K2_per_mol_of_atoms": 1.28, "density_g_per_cm3": 8.23, "volume_Å3_per_atom": 15.85, "magnetic_order": "none", "dimensions_of_bonding": 3, "is_polar": false, "nearest_neighbours_Å": {"Ni–Ga": 2.47, "Ru–Ga": 2.54, "Y–Ga": 2.97}, "neighbours": {"Y": "8 Ga (6 at 2.97 and 2 at 3.32 Å)", "Ni": "8 Ga (2 at 2.47 and 6 at 2.57 Å) and 6 Ru at 2.93 Å", "Ru": "7 Ga (6 at 2.54 and 1 at 2.55 Å) and 3 Ni at 2.93 Å", "Ga1": "4 Ru (3 at 2.54 and 1 at 2.55 Å), 3 Ni at 2.57 Å, 6 Ga (3 at 2.89 and 3 at 2.98 Å) and 1 Y at 3.32 Å", "Ga2": "1 Ni at 2.47 Å, 3 Ru at 2.54 Å, 3 Ga at 2.89 Å and 3 Y at 2.97 Å"}, "shortest_distances_of_other_pairs_Å": {"Y–Ru": 3.5}, "lowest_mixture_of_other_formulas": [{"formula": "Y2Ru5Ga9", "space_group": "I4/mmm", "share_of_atoms": 0.696, "formation_energy_eV_per_atom": -0.569, "structure_is_by_analogy": true}, {"formula": "YNi3Ga2", "space_group": "P-62m", "share_of_atoms": 0.228, "formation_energy_eV_per_atom": -0.566, "structure_is_by_analogy": true}, {"formula": "NiRu2Ga3", "space_group": "Cmmm", "share_of_atoms": 0.065, "formation_energy_eV_per_atom": -0.408, "structure_is_by_analogy": true}, {"formula": "Ru", "share_of_atoms": 0.011}], "energy_above_that_mixture_meV_per_atom": 92}, "notes_on_the_results": {"notes": ["The formation energy is relative to hcp Y (ferromagnetic in r²SCAN, unlike the real metal; the moments lower that metal by about 40 meV per Y atom), ferromagnetic fcc Ni, hcp Ru and α-Ga.", "The YNi₃Ga₂ in the mixture lies 14 meV per atom below a measured form, which is in space group P6/mmm (COD 1523637).", "No lower state came from starting with parallel or opposed spins."]}, "run_times": {"relaxation_and_ground_state": ["The learned potential PET-OMat, first guess at the structure, which DFT may not use (8 atoms): 8 s on 4 vCPUs (AMD EPYC).", "r²SCAN single point, 8 runs (8 atoms): from 8 s (338 k-points, light settings) to 17 s (338 k-points, spin-polarised, light settings) on 4 vCPUs (AMD EPYC), summing to 1.7 min.", "r²SCAN single point, 4 runs (16 atoms, spin-polarised, light settings): from 8 s (169 k-points) to 27 s (196 k-points) on 16 vCPUs (AMD EPYC), summing to 61 s.", "r²SCAN relaxation (8 atoms, 392 k-points, 5 steps): 6 s on 16 vCPUs (AMD EPYC).", "r²SCAN single point with band energies (8 atoms, 432 k-points, bands at 213 k-points): 8 s on 16 vCPUs (AMD EPYC).", "Together these used 27 vCPU-minutes."]}}